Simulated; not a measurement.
{"formula": "ZnSiN2", "space_group": "Pna2_1", "property": "a U for most anions' p and metals' d shells, and the gap", "method": {"name": "ACBN0, starting from the crystal as relaxed in r²SCAN", "program": "Octopus 16.4; Quantum ESPRESSO 7.5", "run_in": "PBEsol+U by ACBN0", "as_run": ["Octopus calculated a U, less its J, for each shell below, from its own orbitals and occupations by ACBN0, self-consistently in PBEsol, without spin or spin–orbit coupling and with no atom moved."], "by_quantity": ["band gap: PBEsol with ACBN0's U's"], "in_general": "ACBN0 gives most anions' p shells and most metals' filled or filling d shells a U, from their Hartree–Fock energy, self-consistently in PBEsol without spin–orbit coupling. Its orbitals aren't orthogonalised, which can change gaps by 1 eV. A magnet starts from its ground state's order, and its orbitals' states aren't searched. On 67 crystals, four magnetic, our tests missed measured gaps by 0.5 eV on average, and by up to 2.4. Octopus calculates the U's and the bands, and Quantum ESPRESSO checks the gap with the same U's. Our own scripts read the gaps from them."}, "notes": ["Octopus calculated a U, less its J, for each shell below, from its own orbitals and occupations by ACBN0, self-consistently in PBEsol, without spin or spin–orbit coupling and with no atom moved.", "The band edges were sought on the k-mesh, and at the ground state's own edges and nearest valleys."], "structure": {"cell": {"a": 5.235, "b": 6.254, "c": 5.022}, "sites": [["Zn", "4a", 0.0836, 0.1245, 0], ["Si", "4a", 0.0727, 0.6251, 0.001], ["N", "4a", 0.0555, 0.5988, 0.3469], ["N", "4a", 0.1077, 0.1519, 0.4055]], "relaxed_in": "r²SCAN", "starting_structure": "a calculated one from the Materials Project"}, "values": {"band_gap_by_ACBN0_in_eV": 4.88, "mean_U_of_the_most_electronegative_anion's_p_shell_by_ACBN0_in_eV": 4.7}, "notes_on_the_results": {"notes": ["Hubbard U: Zn 3d 11.80, N1 2p 4.68 and N2 2p 4.71 eV. No other shell gets one. A state counts towards a U by its share on that shell, so the U is smaller, often by half, where the shell's band mixes with another.", "Band gap: those U's give 4.88 eV (Quantum ESPRESSO, which checks it, gives 4.89 eV). It is indirect, and the least direct one is 5.12 eV. In plain PBEsol, on the same structure, the gap is 3.38 eV."]}, "run_times": {"this_calculation": ["Octopus, PBEsol ACBN0 self-consistent DFT+U ground state with a second run without U (16 atoms, 4×4×4 k-mesh, 30×32×38 real-space grid): 18 min on 16 vCPUs (AMD EPYC)."]}}